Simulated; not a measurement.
{"formula": "BaMgO2", "space_group": "P4/nmm", "property": "point defect", "of": {"defect": "La on Ba's site"}, "method": {"name": "DD-RSH-CAM supercell at one k-point, with the atoms held where r²SCAN left them after a search in PBEsol, and corrected for its size", "program": "VASP 6.6.1, with our DFT code for the band gap and the permittivities, and pydefect 0.10.1 for the correction", "known_error": "Seventeen donors' levels were 0.19 eV from measured ones on average, but the six deeper than 0.1 eV were 0.4 off and the worst 1.7."}, "notes": ["Charges from +1 to −1 were calculated, in a supercell of 64 atoms whose images lie 11.1 Å apart. There, at one mean-value k-point, away from Γ, VASP relaxed ten defect structures with PBEsol, and then, with r²SCAN, the best at each charge that the defect held. A relaxation stops, often at its first step in the second functional, once it is predicted to gain under 4 meV more in the first or 8 meV in the second, and that gain is counted. One that runs out of steps may have up to 50 meV left. The size correction (after Kumagai and Oba) uses a static permittivity of 19.3 to 19.4 by axis.", "Only the nearest neighbours are listed, so longer bonds may be left out.", "The remaining notes are on the crystal's structure and ground state.", "The gap in r²SCAN is typically 20 to 30% too narrow, by our tests."], "caution": "Some of these results are doubtful; see the notes after them.", "values": {"host_band_gap_eV": 5.67, "stable_charges": [1, 0], "transition_levels": [{"charges": "+1/0", "above_valence_band_eV": 5.65, "below_conduction_band_eV": 0.02, "kind": "shallow donor"}]}, "structure": {"origin_choice": 2, "cell": {"a": 3.935, "c": 7.799}, "sites": [["Ba", "2c", 0.25, 0.25, 0.3227], ["Mg", "2c", 0.25, 0.25, 0.921], ["O", "2a", 0.75, 0.25, 0], ["O", "2c", 0.25, 0.25, 0.6609]], "relaxed_in": "r²SCAN", "starting_structure": "a calculated one from the Alexandria database"}, "ground_state": {"method": "r²SCAN", "program": "our DFT code", "energy_above_hull_meV_per_atom": 35, "magnetic_order": "none"}, "notes_on_the_results": {"notes": ["VASP then ran DD-RSH-CAM on two of the defect's structures and on the perfect cell, with the atoms held. Those are the states that were stable in r²SCAN or might become so, with any other spin that lay lowest in PBEsol but that neither of the two could hold, and the hybrid hasn't tested any other charge. The valence-band top is the perfect cell's highest level, moved by r²SCAN's step from its k-point to the true top, and the gap of 5.7 eV is DD-RSH-CAM's by our DFT code. DD-RSH-CAM's share of exact exchange falls from 100% at short range to 27% at long range, which is the inverse of the crystal's electronic permittivity, and is half way between at 0.3 Å.", "As the Fermi level rises through the gap, the defect's charge goes from +1 to 0. (+1/0) is shallow: no deeper state of its electron was found, and a hydrogen-like model with a calculated band mass of 0.49 free-electron masses binds it by roughly 0.018 eV. No negative state was found to be stable in the gap.", "Counting from the valence-band top, the study from r²SCAN's energies, in HSE06's gap of 4.2 eV, has (+1/0) shallow, about 0.018 eV from the conduction-band bottom by a hydrogen-like model.", "At a charge of +1, it has 9 O at 2.37 to 3.35 Å and 1 Mg at 3.29 Å, where Ba had 9 O at 2.64 to 3.19 Å and 1 Mg at 3.13 Å.", "In DD-RSH-CAM some of the charge is in a band at a charge of 0, so that state is left out.", "Where La has a partly filled d or f shell, its levels are less sure, since its structures and spins come from semilocal functionals, and a hybrid too can misplace such a shell. At a charge of −1 the extra electrons spread widely from each of the search's usual starting structures that settled in PBEsol, whose conduction band lies too low. So four distorted starting structures were relaxed again at a k-point where that band lies 0.69 eV higher. None gave a settled structure with those electrons localised in the gap. A DX centre isn't ruled out.", "These further numbers aren't settled. A state at a charge of 0 isn't counted, since some of the charge is in a band. If it is counted, then by DD-RSH-CAM's own states, at +1 and 0, (+1/0) lies 0.06 eV below the conduction-band bottom. The energy of so spread an electron depends on the cell. At its one k-point, the perfect crystal's lowest empty level lies 0.64 eV above the conduction-band bottom, and the electron gains up to 0.49 eV by exchange with itself.", "A shallow level's depth isn't the hybrid's own, since the model takes its mass and permittivity from the study in r²SCAN. In our tests on nine oxides of Zn, Cd or main-group metals, DD-RSH-CAM's gap was always wider than the measured one, by 0.7 eV on average. So this gap may be too wide, and levels may lie nearer one edge or both than is given."]}, "run_times": {"this_property": ["Our DFT code, r²SCAN DFPT permittivity and Born charges with their ground state (8 atoms, 64 k-points, further k-points of its own for the field's response): 19 s on 4 vCPUs (AMD EPYC).", "Our DFT code, RPA@r²SCAN dielectric matrix at one q-point with its ground state (8 atoms, 4 k-points, 1,084 empty bands, 150 eV screening cutoff): 19 s on 16 vCPUs (Intel Xeon).", "Our DFT code, DD-RSH-CAM single point (8 atoms, 75 k-points): 23 s on 16 vCPUs (Intel Xeon).", "Our DFT code, DD-RSH-CAM's screened stand-in single point with band energies (8 atoms, 75 k-points, bands at 3 k-points): 35 s on 16 vCPUs (Intel Xeon).", "Our DFT code, r²SCAN single point (8 atoms, 64 k-points): 3 s on 4 vCPUs (AMD EPYC).", "Our DFT code, HSE06 single point with band energies (8 atoms, 75 k-points, bands at 3 k-points): 34 s on 16 vCPUs (Intel Xeon).", "Our DFT code, r²SCAN single point with band energies (8 atoms, 144 k-points, bands at 4 k-points): 4 s on 4 vCPUs (AMD EPYC).", "Our DFT code, r²SCAN DFPT Γ-point phonons, permittivity and Born charges with their ground state (8 atoms, 64 k-points, further k-points of its own for the field's response): 36 s on 4 vCPUs (AMD EPYC).", "pydefect, finite-size charge corrections, 12 runs: 2 s each on 4 vCPUs, summing to 24 s.", "Its runs, timed or not, include those on the perfect crystal, and the semilocal search for the defect's structures."]}}